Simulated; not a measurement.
{"film": "NiSi", "face": "NiSi(010)", "precursor": "Ni(CH2CHCH2)Cp", "co_reactants": ["SiCl4", "H2"], "abbreviations": {"CpH": "cyclopentadiene, C5H6", "Cp": "cyclopentadienyl, C5H5"}, "about": "A calculated cycle of thermal atomic layer deposition (ALD), in growth on one face of the film itself, so it says nothing of nucleation on another material. Its values are calculated, and use a measurement only where they say so. The precursor and the process may never have been tried, and volatility wasn't calculated. * marks an adsorbed species, (g) a gas and (s) a solid. Formulas show which atoms are joined, and no multiple bonds.", "caveat": "In rev-vdW-DF2's tests of this slab with Cl, CO and an adatom, a finer k-mesh than the energies' moved an energy of adsorption by up to 0.01 eV (0.9%), a wider cell (where the site was the same) by 0.05 eV (3.9%), and more held layers by 0.03 eV (2.3%), where the percentages are of those energies' mean size. Large adsorbates in the wide cell also shift the top atoms sideways, by up to 0.5 Å, which those tests don't cover. ", "series": ["Thermal ALD on NiSi(010) with SiCl4 and then H2, in which the metal's precursor changes", "Thermal ALD on NiSi(010) from Ni(CH2CHCH2)Cp, in which the co-reactant changes", "Thermal ALD from Ni(CH2CHCH2)Cp and SiCl4 and then H2, in which the film or its face changes"], "conditions": "Ni(CH2CHCH2)Cp at 10 Pa for 2 s, then SiCl4 at 100 Pa for 10 s, then H2 at 100 Pa for 10 s, each followed by 5 s in vacuum.", "method": {"slab": "The slab was cut from the crystal at rev-vdW-DF2's lattice (a = 5.156, b = 3.364, c = 5.600 Å), and is 6.7 Å thick, with its lowest 40% of atoms held and Ni and Si outermost. In rev-vdW-DF2 its surface energy is 16% above that of the lowest face that was tried, (111), at chemical potentials midway between those of the film's equilibria with its two neighbouring solids.", "dft": "Plane-wave PAW DFT in our DFT code. Each adsorbed fragment and each step was calculated alone on a slab about 11 to 14 Å wide. Learned potentials proposed poses and paths, and rev-vdW-DF2 gave the structures and the adsorbates' harmonic vibrations. r²SCAN+rVV10, optB88-vdW and RPBE are single points on those. optB88-vdW is close kin to rev-vdW-DF2, so their agreement shows little. RPBE has no dispersion, and can leave a molecule unbound on those structures, which acts as a false barrier to its landing, so its kinetics means little for bulky precursors.", "network": "The steps were listed by rule: the loss of each ligand, the scissions of small fragments, chosen transfers of H and of ligands, and the ways to volatile products. A step outside that list may be faster. A metal complex or silane that any of our cycles doses is taken only in the pose in which it lands, even where a step makes it on the face. Some have a form that is lower by 0.2 to about 2 eV, so such a step can be far too slow. A larger ligand breaks down only by the one or two routes that a rough search with the learned potential PET-MAD found easiest, and takes H in one order. That choice matters: for one Ru precursor, adding other cycles' carbon fragments cut the growth 7 to 600 times, and the precursor's own deposition thousands of times.", "rates": "Harmonic transition-state theory, on the adsorbates' own modes less a saddle's lowest, with those under 50 cm⁻¹ raised to that, and ideal gases with their full entropy. There's no tunnelling, and equivalent paths count once. Diffusion and a molecule's landing in its adsorbed state are assumed to have no barrier. An atom joins or leaves a solid, with no barrier, as a bare adatom. On a flat face a lone one usually lies well above the solid, so the last ligand may leave more easily at a real step or island. A metal atom can also do so with one of the face's O, as at a kink, and in a further run with one halogen. Either can give etching, which may or may not be real. Where DFT's layers of a compound film's own elements, or of Al or Zn, gather into islands, atoms also pass straight between those and the solids, which can speed etching as well as growth, though a step's values are a lone adatom's. Other atoms first have to leave theirs.", "simulation": "Our own mean-field rate equations, with 15 sites a nm² and nothing fitted to measurements, ran from the clean face for up to 100 cycles. Residues can go on building up for thousands, so even a growth that isn't marked as still changing may later fall, or stop. By-products never return, one with a metal, Si or B but no C or H leaves no faster than its vapour pressure in that functional allows (where it isn't also a reactant, and the calculated solids and 100 Pa of O2 can make it up; RPBE's is often many powers of ten above the others', and can give false etching), and the face keeps its structure. In a cycle, residues stay on top and block the face, and a solid that their chemical potentials favour is only noted. The precursor was also run by itself, on the steps that all its cycles on this face share, and once more with its metal's carbides, nitrides, oxides and phosphides free to grow and one atomic layer of the film within reach. Any carbon of its own can also become graphite, with no barrier, in a third such run, and in no other. In those three its own O, and its N except on a nitride, are crowded as its other fragments are. No other solid has a surface of its own, so the model can miss the growth of an oxide that ends a real window. The cycles ended sooner only where they repeated exactly, or were very slow to integrate. Any others are marked as still changing if their deposit varied by over 5% plus 0.005 atoms a nm² in the last 30, unless they swing. A swing's mean can depend on the time steps. The metal and each calculated compound of the film's two elements can grow, with no barrier to nucleation or to mixing, though a bare metal atom reaches a compound only through its pure solid, and one atomic layer of the earlier film can react in each cycle, or in the whole of a reactant's run by itself. Many windows rest on that depth. Si or B that nothing takes up stays adsorbed, so its dose limits itself by assumption. Bare foreign adatoms that are under 1e-20 a site name no solid, unless the face also holds islands of them, or bare carbon chains.", "crowding": "A fragment's binding weakens as in DFT's layers of it, or of one with the same two or more atoms other than H, and steeply beyond the densest, which a small cell can make too sharp for a large ligand. Any other, and NH3, is raised by the layer's spreading pressure times its van der Waals footprint, and if it's volatile by at most its binding. Any attraction in DFT's layers is left out, unless single atoms gather into islands. A gas with a calculated vapour pressure counts as volatile above 1e-4 Pa, a sharp switch that can itself start or stop the growth. Only this cycle's own layers lend their curves, so another cycle on this face may crowd the same fragment differently. A molecule that may lie on top of the layer takes almost no room, so one that evaporates slowly can pile up past a layer. A metal complex's saddle is raised as its reactants are, and any other by the mean of its two sides. There are no hydrogen bonds between unlike species, so NH3 and H2O are hindered too much. In 5678 of our rev-vdW-DF2 calculations of a fragment or a saddle in a layer of another, made after this rule was chosen, the mean rise was 0.52 eV, and 0.80 eV by this rule, whose mean error was 0.50 eV (77% of the rises' mean size). 40% of those layers were of O, CO, Cl or F, and 75% on pure metals. A full layer can jam, since a step's products need their whole size in it, which can give a false lack of growth. Growth can be very sensitive to those sizes: making one residue 7% smaller cut one cycle's a hundredfold, and giving fragments that differ only in H their own sizes, in place of one, moved some onsets by over 200 K, in several functionals alike. The model also assumes that H crowds only H, that bare metal atoms crowd only each other, that a co-reactant's own O, N, halogen, Si, B, Al or Zn species crowd only each other (but for O beside a halide or oxide precursor), and that all the rest crowd each other. In DFT's layers those groups do crowd each other. The assumption stands in for a real layer's defects and for reactions on top of it, so the groups' amounts can add up to more than a real face holds. One further run has a single group. Where a layer was calculated in two cells, and its lone fragment binds more strongly in the wider one than in the narrower, that gain is left out, as is any smaller repulsion."}, "checks_against_measurements": ["This model missed our pass mark against published processes (70% of each outcome right, and temperatures within 50 K, better than guessing their median and 75% in order). So did an earlier version, whose cases guided its changes. It ran at its own doses, on flat faces, and is fitted to no case, but wasn't built blind to any. Growth counted, self-limited or not, at any temperature that the paper tried, unless one foreign solid stayed favoured. The figures are rev-vdW-DF2's. Its new cases are too few for a pass. Of 6 processes that grew the metal, it grew it in 3, but all of those are just old cases with one more dose. In 6 that grew an oxide or a nitride, it grew no metal, but nothing else either. For 7 precursors, its temperatures of decomposition were a mean 219 K from the published ones (42% of the absolute temperature; +162 K with its sign), or 120 K (23%; +40 K) if their carbon can become graphite, against 85 K for guessing their median. Many of the published ones are only upper bounds, and one is disputed. On the old cases, which are no test of the changes, it grew the metal in 19 of the 24 that did (RPBE in 4, and rev-vdW-DF2 in 2 if every adsorbate crowds every other), and wrongly in 3 of the 11 that didn't. It was off by 78 K (16%; +58 K) in 18 lowest reported temperatures of growth, against 47 K for guessing, and by 267 K (50%; +255 K) in 8 of decomposition, or 126 K (24%; +37 K) with graphite, against 86 K. Temperatures outside 50 to 650 °C count as those ends, and without graphite 9 of the 15 precursors didn't decompose below 650 °C. Most of the processes that grew the metal burn the ligands of Ru, Rh or Ir, and none confirms the model's growth from a chloride, or of a silicide or an aluminide.", "The model also missed our pass mark on published processes for Co, Cu, Ni, Pt, W and four nitrides, with no silicide or aluminide among them. They were listed beforehand, but the model was then changed after runs on closely related cycles, and a few weren't calculated. In rev-vdW-DF2 it grew the metal in 13 of 15 that did (7 if every adsorbate crowds every other, and 4 in RPBE), though two of those were only a Cu precursor's own decomposition. The count stayed at 13 until more of nitrogen's steps were added, which made it 14, but that came after these results had been seen, so the gain is no test. It grew the metal in just 2 of 12 more that had been set aside as poorer tests. It grew a conducting nitride in 2 of 10 that did, and only from 450 °C. Of 28 that gave an oxide, another nitride or nothing, it wrongly grew the conductor in 11 (4 with that crowding), and nothing in 14. With O₂ or O₃ as the only co-reactant, all 12 processes of Co, Cu, Ni and W really gave oxides, but it gave the metal in 7. It was off by a mean 122 K (23% of the absolute temperature; +89 K with its sign) in 11 lowest reported temperatures of growth, most of all on the nitrides, against 79 K for guessing their median. In 11 temperatures of decomposition, many only bounds and none on Cu or Ni, it was off by 264 K (51%; +264 K), or 135 K (26%; +84 K) with graphite, against 66 K. Those figures count as 650 °C the 2 that didn't grow below that, and the 7 that didn't decompose (1 with graphite).", "Against the tabulated enthalpies of 26 whole reactions of 12 precursors (halides, carbonyls and RuO₄), for each molecule of precursor, the mean absolute error was 1.57 eV (47% of the mean size) in rev-vdW-DF2, 1.59 (47%) in r²SCAN+rVV10, 1.94 (57%) in optB88-vdW and 1.76 (52%) in RPBE. Every one was too far uphill in every method, so the methods' spread doesn't show this error. VASP repeated three of them in all but RPBE, and was a further 0.05 to 0.36 eV uphill (2% to 13% of the error). In rev-vdW-DF2, 93 differences between them of over 0.3 eV (5.1 on average) were 15% off, and 95% had the right sign. So rev-vdW-DF2 missed our pass mark (0.5 eV and 15%). For 3 that burn two precursors' ligands, the mean absolute error was 5.53 eV (8.9% of the mean size) in rev-vdW-DF2, 4.46 (7.1%) in r²SCAN+rVV10, 5.67 (9.1%) in optB88-vdW and 4.88 (7.8%) in RPBE. So rev-vdW-DF2 missed our pass mark (the same).", "Against 15 barriers of small molecules on Ru, Rh, Ir and NiAl, derived from measurements (three are those of functionals that match molecular beams, one of them RPBE), the mean absolute error was 0.41 eV (46% of the mean size) in rev-vdW-DF2, 0.50 (55%) in r²SCAN+rVV10, 0.35 (39%) in optB88-vdW and 0.16 (18%) in RPBE. On average rev-vdW-DF2 put the 7 from the gas 0.56 eV (77%) too low, the 5 splittings on the surface 0.29 eV (31%) too low and the 3 recombinations 0.28 eV (22%) too high. In rev-vdW-DF2, 29 differences between them of over 0.2 eV (0.87 on average) were 58% off, and 86% had the right sign. So rev-vdW-DF2 missed our pass mark (0.2 eV and 25%, with differences under 50% off and 85% right in sign). RPBE met it. Trends between faces are barely tested. No measured case had a halogen, a precursor or a large ligand, or was on Mo or a silicide.", "Against 9 binding energies of H, O and small molecules on Ru, Rh and Ir, derived from measurements, the mean absolute error was 0.33 eV (29% of the mean size) in rev-vdW-DF2, 0.49 (43%) in r²SCAN+rVV10, 0.33 (29%) in optB88-vdW and 0.29 (25%) in RPBE. In rev-vdW-DF2, all of them were too strong. RPBE's error is mostly that of NH₃ and two alkanes, which it binds too weakly or not at all. In rev-vdW-DF2, 7 differences between them of over 0.2 eV (0.61 on average) were 25% off, and 100% had the right sign. So rev-vdW-DF2 missed our pass mark (0.2 eV and 25%, with differences under 50% off and 85% right in sign). Trends between faces are barely tested. No measured case had a halogen, a precursor or a large ligand, or was on Mo or a compound."], "this_network": {"fragments": 92, "steps": {"with a saddle": 125, "with no saddle on their lowest proposed path": 1, "with an estimated top": 3, "dropped, since a fragment of theirs falls apart by itself": 1}, "layers": 15}, "how_steps_are_given": "Each functional's list is the reaction energy and the barrier (electronic, in eV), and log10 of the rate constant per second at 200, 300 and 400 °C. All are for the bare face, and count from reactants that lie apart, so crowding changes them. A rate is the constant times each reactant's coverage, and a landing's is for one site at its dose's pressure. The bonds and the prefactor are rev-vdW-DF2's, and the prefactor goes with the electronic barrier at 300 °C. The lists of fastest steps rank only scissions, chosen transfers and desorption, and not additions or most other reverse steps, which may be faster.", "cycle": {"simulation": "rev-vdW-DF2's at 175 °C", "outcome": "self-limited growth, off the film's composition, with solid C favoured", "its last cycle's balance for each Ni atom, to two figures, without traces but with side reactions, which an endless supply of gas can make huge": "0.074 Ni31Si12(s) + 0.028 Ni2Si(s) + 1.1 Ni(CH2CHCH2)Cp(g) + 0.94 H2(g) → 0.91 Ni3Si(s) + 0.6 Ni(s) + 1.1 CpH(g) + 1.1 CH3CHCH2(g) + 0.058 C2H4(g)", "route": "A closed route for one unit of film, which doesn't run at any useful rate. It's pieced together from the commonest steps in any of that simulation's cycles, with a preference for taking up a co-reactant and for ordinary by-products.", "net": {"reaction": "Ni(CH2CHCH2)Cp(g) + SiCl4(g) + 3 H2(g) → NiSi(s) + CpH(g) + CH3CHCH2(g) + 4 HCl(g)", "electronic energy, and free energy at 200, 300 and 400 °C with each gas at 1 bar, in eV": {"rev-vdW-DF2": [0.97, 0.14, -0.06, -0.26], "r²SCAN+rVV10": [1.2, 0.37, 0.17, -0.03], "optB88-vdW": [1.2, 0.37, 0.17, -0.03], "RPBE": [0.72, -0.11, -0.31, -0.51]}, "agreement": "The functionals disagree on the sign at 300 °C, where they differ by up to 0.48 eV, or 270% of its mean size.", "by_other_methods": {"about": "Enthalpy at 298 K, partly from measurement. The gases and the solid's free atoms are in each method, in Gaussians, with rev-vdW-DF2's vibrations. The atoms condense by their elements' measured enthalpies of sublimation (CRC Handbook, 2000), and a compound forms from its elements in rev-vdW-DF2. It has no spin–orbit coupling, whose lowering of a heavy atom would put deposition further downhill. No rate or simulation uses it. Against the tabulated enthalpies of 12 reductions of gaseous halides and oxides by H₂, the mean absolute error was 0.46 eV (20% of the mean size) in ωB97M-V, 0.55 (23%) in ωB97M(2) and 0.35 (15%) in CCSD(T). So ωB97M-V missed our pass mark (0.5 eV and 15%). On the 26 reactions by which the slabs' methods were checked, the mean absolute error was 0.72 eV (21% of the mean size) in ωB97M-V, 0.85 (25%) in ωB97M(2) and 0.32 (9.4%) in CCSD(T). On the 3 that burn ligands, the mean absolute error was 1.68 eV (2.7% of the mean size) in ωB97M-V, 1.68 (2.7%) in ωB97M(2) and 0.32 (2.1%) in CCSD(T) (on the 1 that gave a value). No scored case had Rh or Ir. The double hybrid ωB97M(2) can break down on Ni and Co complexes: it gives 4.0 eV for Ni(CO)4 → Ni + 4 CO, over twice CCSD(T)'s 1.9. No scored case had Co.", "enthalpy_at_25_°C_eV": {"CCSD(T)": 1.35, "ωB97M-V": 0.46, "ωB97M(2)": 2.36}}}, "doses": [{"dose": "Ni(CH2CHCH2)Cp", "sum": "12/19 NiSi(s) + Ni(CH2CHCH2)Cp(g) + 2 H* → 1/19 Ni31Si12(s) + CpH(g) + CH3CHCH2(g)", "steps": [{"step": "Ni(CH2CHCH2)Cp(g) → Ni(CH2CHCH2)(Cp)*", "rev-vdW-DF2": [-2.67, 0.0, 3.8, 3.8, 3.7], "r²SCAN+rVV10": [-3.09, 0.0, 3.8, 3.8, 3.7], "optB88-vdW": [-2.57, 0.0, 3.8, 3.8, 3.7], "RPBE": [-0.62, 0.0, 3.8, 2.9, 2.2]}, {"step": "Ni(CH2CHCH2)(Cp)* → Ni(Cp)* + CH2CHCH2*", "rev-vdW-DF2": [-1.55, 0.01, 12.4, 12.5, 12.5], "r²SCAN+rVV10": [-1.79, 0.03, 12.2, 12.3, 12.3], "optB88-vdW": [-1.48, 0.02, 12.4, 12.4, 12.4], "RPBE": [-1.71, 0.03, 12.3, 12.3, 12.4], "bonds_at_the_saddle": "Ni–C 2.14 Å", "log10_prefactor": 12.6}, {"step": "Ni(Cp)* → Ni* + (Cp)*", "rev-vdW-DF2": [-0.24, 0.73, 5.4, 6.7, 7.6], "r²SCAN+rVV10": [-0.34, 0.82, 4.5, 5.9, 6.9], "optB88-vdW": [-0.26, 0.71, 5.7, 6.9, 7.8], "RPBE": [-0.2, 0.81, 4.6, 6.0, 7.0], "bonds_at_the_saddle": "Ni–C 2.64 Å", "log10_prefactor": 13.1}, {"step": "(Cp)* + H* → CpH*", "rev-vdW-DF2": [-0.05, 0.89, 4.3, 6.0, 7.1], "r²SCAN+rVV10": [0.06, 1.03, 2.9, 4.8, 6.1], "optB88-vdW": [-0.06, 0.88, 4.4, 6.0, 7.2], "RPBE": [-0.05, 0.88, 4.5, 6.1, 7.2], "bonds_at_the_saddle": "C–H 1.70 Å", "log10_prefactor": 13.8}, {"step": "CpH* → CpH(g)", "rev-vdW-DF2": [2.32, 2.32, -5.2, -1.1, 1.8], "r²SCAN+rVV10": [2.72, 2.72, -9.6, -4.6, -1.2], "optB88-vdW": [2.23, 2.23, -4.3, -0.3, 2.5], "RPBE": [1.05, 1.05, 8.3, 10.1, 11.4], "log10_prefactor": 19.3}, {"step": "Ni* + CH2CHCH2* → Ni(CH2CHCH2)*", "note": "Its top isn't a converged saddle, but is held where a learned potential's was.", "rev-vdW-DF2": [0.03, 0.78, 5.4, 7.0, 8.1], "r²SCAN+rVV10": [0.14, 1.0, 3.0, 5.0, 6.4], "optB88-vdW": [0.0, 0.68, 6.4, 7.8, 8.8], "RPBE": [-0.07, 0.57, 7.6, 8.7, 9.6], "log10_prefactor": 13.8}, {"step": "Ni(CH2CHCH2)* + H* → Ni* + CH3CHCH2*", "rev-vdW-DF2": [-0.24, 0.96, 3.1, 4.8, 6.0], "r²SCAN+rVV10": [-0.18, 1.1, 1.6, 3.6, 5.0], "optB88-vdW": [-0.28, 1.03, 2.3, 4.2, 5.5], "RPBE": [-0.34, 0.99, 2.8, 4.6, 5.8], "bonds_at_the_saddle": "Ni–C 2.08 Å, C–H 1.45 Å", "log10_prefactor": 13.3}, {"step": "CH3CHCH2* → CH3CHCH2(g)", "rev-vdW-DF2": [1.91, 1.91, -1.7, 1.7, 4.1], "r²SCAN+rVV10": [2.26, 2.26, -5.4, -1.3, 1.5], "optB88-vdW": [1.89, 1.89, -1.5, 1.9, 4.2], "RPBE": [1.06, 1.06, 7.4, 9.2, 10.5], "log10_prefactor": 18.5}, {"step": "Ni* → Ni(s)", "reaction_energy_eV": {"rev-vdW-DF2": 0.43, "r²SCAN+rVV10": 0.46, "optB88-vdW": 0.39, "RPBE": 0.47}}, {"step": "31/19 NiSi(s) → 1/19 Ni31Si12(s) + Si*", "reaction_energy_eV": {"rev-vdW-DF2": 0.26, "r²SCAN+rVV10": 0.19, "optB88-vdW": 0.28, "RPBE": 0.21}}, {"step": "Ni(s) + Si* → NiSi(s)", "reaction_energy_eV": {"rev-vdW-DF2": -0.71, "r²SCAN+rVV10": -0.65, "optB88-vdW": -0.7, "RPBE": -0.67}}]}, {"dose": "SiCl4", "sum": "1/19 Ni31Si12(s) + SiCl4(g) → 31/19 NiSi(s) + 4 Cl*", "steps": [{"step": "SiCl4(g) → SiCl4*", "rev-vdW-DF2": [-0.39, 0.0, 4.8, 4.8, 4.7], "r²SCAN+rVV10": [-0.46, 0.0, 4.8, 4.8, 4.7], "optB88-vdW": [-0.5, 0.0, 4.8, 4.8, 4.7], "RPBE": [0.28, 0.28, -1.5, -0.7, -0.1]}, {"step": "SiCl4* → SiCl3* + Cl*", "rev-vdW-DF2": [-1.26, 0.47, 7.4, 8.2, 8.8], "r²SCAN+rVV10": [-1.45, 0.51, 6.9, 7.9, 8.5], "optB88-vdW": [-1.21, 0.51, 7.0, 7.9, 8.6], "RPBE": [-0.81, 0.82, 3.6, 5.1, 6.2], "bonds_at_the_saddle": "Si–Cl 2.15 Å", "log10_prefactor": 12.4}, {"step": "SiCl3* → SiCl2* + Cl*", "rev-vdW-DF2": [-0.71, 0.1, 11.0, 11.2, 11.3], "r²SCAN+rVV10": [-0.87, 0.12, 10.9, 11.1, 11.2], "optB88-vdW": [-0.66, 0.17, 10.3, 10.6, 10.8], "RPBE": [-0.67, 0.31, 8.8, 9.4, 9.8], "bonds_at_the_saddle": "Si–Cl 2.67 Å", "log10_prefactor": 12.1}, {"step": "SiCl2* → SiCl* + Cl*", "rev-vdW-DF2": [-0.34, 0.41, 8.3, 9.1, 9.6], "r²SCAN+rVV10": [-0.32, 0.52, 7.1, 8.1, 8.8], "optB88-vdW": [-0.3, 0.41, 8.3, 9.1, 9.6], "RPBE": [-0.4, 0.43, 8.1, 8.9, 9.4], "bonds_at_the_saddle": "Si–Cl 2.30 Å", "log10_prefactor": 12.7}, {"step": "SiCl* → Cl* + Si*", "rev-vdW-DF2": [0.02, 0.48, 7.3, 8.2, 8.8], "r²SCAN+rVV10": [-0.08, 0.54, 6.7, 7.7, 8.4], "optB88-vdW": [0.05, 0.48, 7.3, 8.2, 8.8], "RPBE": [0.17, 0.63, 5.7, 6.9, 7.7], "bonds_at_the_saddle": "Si–Cl 2.17 Å", "log10_prefactor": 12.4}, {"step": "1/19 Ni31Si12(s) + Si* → 31/19 NiSi(s)", "reaction_energy_eV": {"rev-vdW-DF2": -0.26, "r²SCAN+rVV10": -0.19, "optB88-vdW": -0.28, "RPBE": -0.21}}]}, {"dose": "H2", "sum": "3 H2(g) + 4 Cl* → 4 HCl(g) + 2 H*", "steps": [{"step": "H2(g) → H2*", "times": "3", "rev-vdW-DF2": [-0.1, 0.0, 4.6, 4.6, 4.6], "r²SCAN+rVV10": [-0.2, 0.0, 5.6, 5.4, 5.3], "optB88-vdW": [-0.05, 0.0, 4.1, 4.2, 4.3], "RPBE": [0.11, 0.11, 2.4, 2.8, 3.1]}, {"step": "H2* → 2 H*", "times": "3", "rev-vdW-DF2": [-0.8, 0.35, 9.9, 10.4, 10.8], "r²SCAN+rVV10": [-1.01, 0.33, 10.0, 10.5, 10.8], "optB88-vdW": [-0.84, 0.4, 9.4, 10.0, 10.4], "RPBE": [-0.77, 0.39, 9.4, 10.0, 10.4], "bonds_at_the_saddle": "H–H 1.38 Å", "log10_prefactor": 13.5}, {"step": "Cl* + H* → HCl*", "times": "4", "rev-vdW-DF2": [1.55, 1.62, -3.3, -0.4, 1.6], "r²SCAN+rVV10": [1.82, 1.88, -6.1, -2.7, -0.3], "optB88-vdW": [1.58, 1.67, -3.8, -0.8, 1.3], "RPBE": [1.44, 1.62, -3.2, -0.3, 1.7], "bonds_at_the_saddle": "Cl–H 1.50 Å", "log10_prefactor": 13.9}, {"step": "HCl* → HCl(g)", "times": "4", "rev-vdW-DF2": [0.23, 0.23, 11.7, 12.0, 12.2], "r²SCAN+rVV10": [0.28, 0.28, 11.2, 11.6, 11.8], "optB88-vdW": [0.26, 0.26, 11.5, 11.8, 12.1], "RPBE": [-0.13, 0.0, 13.0, 13.1, 13.1], "log10_prefactor": 14.1}]}]}, "competing_reactions": {"fastest_steps_of_each_reactant_and_ligand": {"Ni(CH2CHCH2)(Cp)*": [{"step": "Ni(CH2CHCH2)(Cp)* → Ni(Cp)* + CH2CHCH2*", "values": "as above"}, {"step": "Ni(CH2CHCH2)(Cp)* → Ni(CH2CHCH2)* + (Cp)*", "rev-vdW-DF2": [-1.76, 0.19, 10.8, 11.1, 11.4], "r²SCAN+rVV10": [-1.99, 0.25, 10.1, 10.6, 10.9], "optB88-vdW": [-1.74, 0.17, 11.0, 11.3, 11.5], "RPBE": [-1.98, 0.16, 11.1, 11.4, 11.6], "bonds_at_the_saddle": "Ni–C 2.44 Å", "log10_prefactor": 12.8}, {"step": "Ni(CH2CHCH2)(Cp)* → Ni(CH2CHCH)(Cp)* + H*", "rev-vdW-DF2": [-0.61, 5.1, 6.5, 7.5], "r²SCAN+rVV10": [-0.8, 0.96, 4.5, 6.1, 7.2], "optB88-vdW": [-0.57, 0.86, 5.6, 6.9, 7.9], "RPBE": [-0.58, 0.82, 6.0, 7.2, 8.2], "bonds_at_the_saddle": "C–H 1.49 Å", "log10_prefactor": 14.5}, {"step": "Ni(CH2CHCH2)(Cp)* → Ni(CH2CHCH2)Cp(g)", "rev-vdW-DF2": [2.67, 2.67, -9.0, -4.1, -0.7], "r²SCAN+rVV10": [3.09, 3.09, -13.6, -7.9, -3.9], "optB88-vdW": [2.57, 2.57, -7.9, -3.2, 0.1], "RPBE": [0.62, 0.62, 12.8, 13.1, 13.1], "log10_prefactor": 19.3}], "SiCl4*": [{"step": "SiCl4* → SiCl4(g)", "rev-vdW-DF2": [0.39, 0.39, 12.1, 12.6, 13.0], "r²SCAN+rVV10": [0.46, 0.46, 11.4, 12.1, 12.5], "optB88-vdW": [0.5, 0.5, 10.9, 11.6, 12.1], "RPBE": [-0.28, 0.0, 13.0, 13.1, 13.1], "log10_prefactor": 16.1}, {"step": "SiCl4* → SiCl3* + Cl*", "values": "as above"}], "H2*": [{"step": "H2* → H2(g)", "rev-vdW-DF2": [0.1, 0.1, 13.0, 13.1, 13.1], "r²SCAN+rVV10": [0.2, 0.2, 13.0, 13.1, 13.1], "optB88-vdW": [0.05, 0.05, 13.0, 13.1, 13.1], "RPBE": [-0.11, 0.0, 13.0, 13.1, 13.1], "log10_prefactor": 13.9}, {"step": "H2* → 2 H*", "values": "as above"}], "CH2CHCH2*": [{"step": "CH2CHCH2* → CH2CHCH* + H*", "rev-vdW-DF2": [0.11, 0.71, 6.5, 7.6, 8.4], "r²SCAN+rVV10": [0.05, 0.76, 5.9, 7.2, 8.0], "optB88-vdW": [0.09, 0.76, 5.9, 7.2, 8.1], "RPBE": [0.17, 0.8, 5.5, 6.8, 7.7], "bonds_at_the_saddle": "C–H 1.73 Å", "log10_prefactor": 13.8}], "(Cp)*": [{"step": "(Cp)* → CHCHCHCHCH*", "rev-vdW-DF2": [0.39, 1.22, 0.6, 2.7, 4.3], "r²SCAN+rVV10": [0.46, 1.29, -0.2, 2.1, 3.8], "optB88-vdW": [0.3, 1.26, 0.2, 2.4, 4.0], "RPBE": [0.48, 1.32, -0.5, 1.9, 3.6], "bonds_at_the_saddle": "C–C 2.10 Å", "log10_prefactor": 13.5}, {"step": "(Cp)* → cyclo[CCHCHCHCH]* + H*", "rev-vdW-DF2": [0.31, 1.56, -0.6, 2.1, 3.9], "r²SCAN+rVV10": [0.28, 1.74, -2.5, 0.5, 2.6], "optB88-vdW": [0.25, 1.51, 0.0, 2.5, 4.3], "RPBE": [0.3, 1.42, 0.9, 3.3, 5.0], "bonds_at_the_saddle": "C–H 1.56 Å", "log10_prefactor": 15.8}]}, "the_precursor_alone": {"about": "One dose and purge of the precursor on the clean face at 400 °C, in rev-vdW-DF2's simulation.", "gases_given_off_less_taken_up_per_nm2": {"C2H2(g)": 43, "Ni(CH2CHCH2)Cp(g)": -37, "CpH(g)": 36, "H2(g)": 16, "C2H4(g)": 4.4, "CH3CHCH2(g)": 0.54, "CH2CHCCH(g)": 0.27}, "left_on_each_nm2": {"Ni*": 7.0, "CHCHCHC*": 4.0, "C2*": 0.14}, "one_of_its_routes": "Ni(CH2CHCH2)Cp(g) → Ni* + CpH(g) + 3/2 C2H2(g) + 1/2 H2(g)", "steps": [{"step": "Ni(CH2CHCH2)Cp(g) → Ni(CH2CHCH2)(Cp)*", "values": "as above"}, {"step": "Ni(CH2CHCH2)(Cp)* → Ni(Cp)* + CH2CHCH2*", "values": "as above"}, {"step": "CH2CHCH2* → CH2CHCH* + H*", "values": "as above"}, {"step": "CH2CHCH* → CHCHCH* + H*", "rev-vdW-DF2": [0.12, 1.03, 4.0, 5.7, 6.9], "r²SCAN+rVV10": [0.06, 1.09, 3.4, 5.2, 6.5], "optB88-vdW": [0.13, 1.01, 4.2, 5.9, 7.1], "RPBE": [0.14, 0.97, 4.6, 6.2, 7.4], "bonds_at_the_saddle": "C–H 1.59 Å", "log10_prefactor": 14.8}, {"step": "CHCHCH* → C2H2* + CH*", "rev-vdW-DF2": [-0.1, 0.92, 3.7, 5.4, 6.5], "r²SCAN+rVV10": [-0.22, 0.98, 3.1, 4.9, 6.1], "optB88-vdW": [-0.13, 0.94, 3.5, 5.2, 6.4], "RPBE": [-0.09, 0.97, 3.2, 4.9, 6.1], "bonds_at_the_saddle": "C–C 2.10 Å", "log10_prefactor": 13.4}, {"step": "CH* → C* + H*", "times": "1/2", "rev-vdW-DF2": [0.46, 0.96, 3.9, 5.5, 6.7], "r²SCAN+rVV10": [0.38, 1.01, 3.4, 5.1, 6.3], "optB88-vdW": [0.47, 1.04, 3.1, 4.9, 6.1], "RPBE": [0.55, 1.08, 2.7, 4.5, 5.8], "bonds_at_the_saddle": "C–H 1.78 Å", "log10_prefactor": 14.0}, {"step": "Ni(Cp)* + H* → Ni* + CpH*", "note": "Its top is the highest of several saddles.", "rev-vdW-DF2": [-0.29, 0.87, 3.7, 5.3, 6.4], "r²SCAN+rVV10": [-0.28, 0.99, 2.4, 4.2, 5.5], "optB88-vdW": [-0.32, 0.94, 2.9, 4.6, 5.8], "RPBE": [-0.25, 0.86, 3.8, 5.4, 6.5], "bonds_at_the_saddle": "Ni–C 2.03 Å, C–H 1.43 Å", "log10_prefactor": 12.9}, {"step": "CpH* → CpH(g)", "values": "as above"}, {"step": "CH* + C* → CHC*", "times": "1/2", "rev-vdW-DF2": [0.16, 0.99, 2.4, 4.2, 5.5], "r²SCAN+rVV10": [0.34, 1.16, 0.6, 2.7, 4.3], "optB88-vdW": [0.18, 1.04, 1.9, 3.8, 5.2], "RPBE": [0.11, 0.99, 2.4, 4.2, 5.5], "bonds_at_the_saddle": "C–C 2.25 Å", "log10_prefactor": 12.9}, {"step": "CHC* + H* → C2H2*", "times": "1/2", "rev-vdW-DF2": [-0.63, 0.82, 4.8, 6.3, 7.3], "r²SCAN+rVV10": [-0.63, 0.92, 3.8, 5.5, 6.6], "optB88-vdW": [-0.65, 0.9, 4.1, 5.7, 6.8], "RPBE": [-0.74, 0.81, 5.0, 6.5, 7.5], "bonds_at_the_saddle": "C–H 1.59 Å", "log10_prefactor": 13.6}, {"step": "C2H2* → C2H2(g)", "times": "3/2", "rev-vdW-DF2": [2.76, 2.76, -11.5, -6.5, -3.0], "r²SCAN+rVV10": [3.11, 3.11, -15.3, -9.6, -5.7], "optB88-vdW": [2.69, 2.69, -10.7, -5.9, -2.5], "RPBE": [2.14, 2.14, -4.9, -1.1, 1.6], "log10_prefactor": 17.8}, {"step": "2 H* → H2*", "times": "1/2", "rev-vdW-DF2": [0.8, 1.15, 1.7, 3.8, 5.2], "r²SCAN+rVV10": [1.01, 1.35, -0.4, 2.0, 3.7], "optB88-vdW": [0.84, 1.24, 0.8, 3.0, 4.6], "RPBE": [0.77, 1.17, 1.5, 3.6, 5.1], "bonds_at_the_saddle": "H–H 1.38 Å", "log10_prefactor": 13.9}, {"step": "H2* → H2(g)", "times": "1/2", "values": "as above"}]}, "by_thermodynamics": {"about": "Each reactant's most favourable overall reaction by itself or with the film, whatever its rate, among the calculated solids and this network's gases, by rev-vdW-DF2's free energy at 300 °C.", "Ni(CH2CHCH2)Cp": {"reaction": "17 NiSi(s) + Ni(CH2CHCH2)Cp(g) → 9 Ni2Si(s) + 8 SiC(s) + 5 H2(g)", "electronic energy, and free energy at 200, 300 and 400 °C with each gas at 1 bar, in eV": {"rev-vdW-DF2": [-3.74, -6.49, -6.87, -7.23], "r²SCAN+rVV10": [-4.73, -7.48, -7.86, -8.22], "optB88-vdW": [-4.34, -7.09, -7.47, -7.83], "RPBE": [-1.29, -4.03, -4.41, -4.77]}, "agreement": "The functionals agree on the sign at 300 °C, where they differ by up to 3.45 eV, or 52% of its mean size."}, "SiCl4": "none", "H2": "none"}, "decomposition_in_the_gas": {"method": "Single points in Gaussian bases in our DFT code, on PBE0-D3(BJ) structures, for the single steps that a search with the learned potential OrbMol-v2 found likeliest. Saddles have transition-state theory's rates, and bonds that break without one a ceiling, from rejoining at every collision. The rates are for 10 Pa of the vapour in 100 Pa of N2, and are forward ones alone, so less is lost where the products rejoin. Surfaces, chains and routes of several steps aren't counted, and can be far faster. Against 5 measured rates of silanes' and aluminium alkyls' eliminations at high pressure, the rates were off by a mean factor of 18.1 in ωB97M-V, 19.8 in PBE0-D3(BJ) and 86.0 in r²SCAN-D4. As free-energy barriers, in ωB97M-V, 8 differences between them of over 0.2 eV (0.68 on average) were 29% off, and 100% had the right sign. So ωB97M-V missed our pass mark (tenfold, with differences under 50% off and 85% right in sign). No transition metal's rate was checked, nor the slowing at low pressure. These rates aren't in the simulation.", "Ni(CH2CHCH2)Cp": {"fastest_at_400_°C": "Ni(CH2CHCH2)Cp → NiHCp + CH2CCH2", "doubts": ["Some of these results are doubtful; see the notes after them."], "log10 of a ceiling on the calculated channels' forward rate per second at 200, 300 and 400 °C": {"ωB97M-V": [-7.3, -2.6, 0.7], "PBE0-D3(BJ)": [-8.6, -3.6, -0.2], "r²SCAN-D4": [-12.4, -6.8, -2.9], "ωB97M(2)": [-23.1, -15.6, -10.4], "CCSD(T)": [-15.0, -8.9, -4.7]}, "notes_on_the_results": {"doubts": ["The fastest channel, Ni(CH2CHCH2)Cp → NiHCp + CH2CCH2, needs a change of spin, so its real rate may be lower by many powers of ten.", "ωB97M-V's energy of Ni(CH2CHCH2)Cp → NiHCp + CH2CCH2 is 70 kJ/mol below CCSD(T)'s 337 (both electronic), so the main value is unsure.", "The energy of Ni(CH2CHCH2)Cp → NiHCp + CH2CCH2 by ωB97M(2) lies 97 kJ/mol outside the other functionals' 267 to 313 (all electronic). Either side may be wrong."]}}, "SiCl4": {"fastest_at_400_°C": "SiCl4 → SiCl3 + Cl", "log10 of a ceiling on the calculated channels' forward rate per second at 200, 300 and 400 °C": {"ωB97M-V": [-33.7, -25.2, -19.3], "PBE0-D3(BJ)": [-31.8, -23.6, -18.0], "r²SCAN-D4": [-31.6, -23.5, -17.9], "ωB97M(2)": [-33.3, -24.9, -19.1], "CCSD(T)": [-32.7, -24.4, -18.6]}}, "H2": {"fastest_at_400_°C": "H2 → 2 H", "log10 of a ceiling on the calculated channels' forward rate per second at 200, 300 and 400 °C": {"ωB97M-V": [-39.8, -31.6, -25.8], "PBE0-D3(BJ)": [-38.0, -30.1, -24.5], "r²SCAN-D4": [-39.4, -31.3, -25.6], "ωB97M(2)": [-39.8, -31.6, -25.8], "CCSD(T)": [-40.2, -31.9, -26.1]}}}}, "simulated_growth": {"about": "Simulated every 25 °C. Growth is the metal's atoms a nm² in the last cycle, and counts from 0.15. It's unlimited, as in chemical vapour deposition, if it's over 30 or if a dose of the precursor by itself still deposits over a quarter as much after 200 to 1,900 s of it, on the shared steps, which lack any traps or routes that this cycle's add. That deposit may then still be changing, by tenfold or more. What one reactant deposits otherwise is named at about that share, and etching is a net loss of the metal. Such rates assume an endless supply of gas. Self-limited growth needn't be saturated, since the cycle may clear the residues that stop a reactant by itself. A window is where growth is self-limited, the metal's share of the deposit is within 9 at.% of the film's, the precursor doesn't go on depositing with its residues, and no foreign solid is named. One is named only if it's favoured at the end of every dose (in unlimited growth, of the precursor's), among the elements and the incomplete set of compounds, nearly all binary, that were calculated. The face also has to hold over one atom a nm² of each of its foreign elements, even if only in whole ligands, so a solid may be favoured within a window too. Of several, the one that gains most for each of its atoms is named, though another may be more stable. Wherever growth passed those tests as self-limited, up to five cycles were also run with the precursor's dose 100 times as long, and likewise with that of any co-reactant with Al or Zn. The precursor's part of a deposit is its metal, and that co-reactant's is all the rest. Unless that part was then under 4.5 atoms a nm², or under 7.5 times the usual growth, whole runs followed with the dose 10 and 100 times as long, and one that swings gives its mean. A rise from one length to the next is steep if each usual dose's length adds over 0.15 atoms a nm², and over a quarter of the usual growth. Growth doesn't count as self-limited where that part passes 45 atoms a nm² (80 for the precursor on a metal, with a co-reactant of Si or B, or with one of Al or Zn where the precursor alone deposits under 0.15) with or after a steep rise, even if it then levels off. Where the hundredfold dose gave under 45, but over 13.5 and over 22.5 times the usual growth, a dose 1,000 times as long was run too, which counts only if its own rise is steep. All those runs start from the clean face, which a longer dose can poison sooner, so a rise can be missed. The amounts are given up to 400 °C, and not for the further runs. All four functionals put every checked deposition from a halide, a carbonyl or RuO4 too far uphill, by about half of its enthalpy's mean size, so a lack of growth, or etching, may be false even where they agree.", "doubt": "Any metal from the precursor by itself grows at this compound face's rates, though it would soon cover the face, so such growth may be false. As the precursor lands, a ligand already lets go of much of its hold on the metal, so its binding includes that, and its first barriers aren't those of the whole molecule. Whether a search finds such a form is partly chance, and can make similar precursors' binding differ by over 2 eV. The precursor's carbon has no sink in the model's main runs, so any that stays shuts the face, and limits the growth by assumption. A lack of deposition by the precursor alone, or a window's upper end, is therefore no sign that it's stable. In the other limit, if its carbon can also become graphite with no barrier, which may be too easy, the precursor alone first goes on depositing at 175 °C in rev-vdW-DF2. Only bare C atoms and chains become graphite, so any other fragments can jam the face, and delay that by over 100 K. Growth counts as self-limited at 500 to 575 °C in r²SCAN+rVV10; 500 °C in optB88-vdW, though it's unlimited at a lower temperature. Only thresholds tell the two apart, so it may still rise in step with the dose. Growth counts as self-limited at 350 °C in optB88-vdW, but may not be saturated, since at up to 100 K less the deposit rises steeply with a longer dose. Near or below the simulated amounts of Ni*, DFT's layers rebuild the face or react, so their saturation is unsure, and a real face may go on reacting.", "rev-vdW-DF2": {"outcomes": {"50 °C": "no growth of NiSi", "75 to 175 °C": "self-limited growth, off the film's composition, with solid C favoured", "200 to 225 °C": "no growth of NiSi, with solid C favoured", "250 to 300 °C": "self-limited growth, off the film's composition, with solid C favoured", "325 °C": "no growth of NiSi, with solid C favoured", "350 °C": "self-limited growth, off the film's composition, with solid C favoured", "375 to 650 °C": "unlimited growth, off the film's composition, with solid C favoured"}, "°C": [100, 150, 200, 250, 300, 350, 400], "Ni in a cycle": [2.0, 0.43, 0.011, 0.18, 2.4, 28, 54], "Si in a cycle": [0, 0, 0, 0, 0.01, 0.085, 0.44], "Ni from the precursor alone, with no sink for its carbon": [0.0054, 0.0098, 0.016, 0.0076, 0.018, 0, 0], "Ni from the precursor alone, if its residues can form solids, and its carbon graphite, with no barrier": [0.0054, 0.047, 3.5, 6.6, 7.5, 0, 0], "still_changing_in_the_last_cycle": "50, 175, 250 and 325 °C", "earlier_cycles_that_did_grow_where_the_last_doesn't,_if_ten_or_more": {"50 °C": 15, "325 °C": 30}, "C left in broken ligands by its first dose": [20, 23, 22, 13, 22, 18, 16], "at_50_°C_where_the_cycles_give_no_growth": {"left_on_each_nm2": {"Ni*": 7.0, "H*": 7.0, "NiCl*": 4.9, "Ni(CH2CHCH2)*": 3.4}, "most_limiting_step": "Ni(CH2CHCH2)* + H* → Ni* + CH3CHCH2*, in the dose and purge of Ni(CH2CHCH2)Cp. Its barrier on the bare face is 0.96 eV. Made ten times faster both ways, it raises the growth a few cycles later from 0.093 to 0.59, the most of 7 tried that pile up no residue. Over the last 20 of 200 more cycles the mean growth is 0.59 with that haste, and 0.093 without. It makes a bare adatom, which real growth may not need."}}, "r²SCAN+rVV10": {"outcomes": {"50 to 100 °C": "no growth of NiSi", "125 °C": "self-limited growth, off the film's composition", "150 to 225 °C": "self-limited growth, off the film's composition, with solid C favoured", "250 to 275 °C": "no growth of NiSi, with solid C favoured", "300 to 325 °C": "no growth of NiSi", "350 °C": "no growth of NiSi, with solid C favoured", "375 °C": "no growth of NiSi, with solid SiC favoured", "400 °C": "self-limited growth, off the film's composition, with solid C favoured", "425 to 475 °C": "unlimited growth, off the film's composition, with solid C favoured", "500 °C": "self-limited growth, off the film's composition, with solid C favoured", "525 to 575 °C": "self-limited growth, off the film's composition", "600 °C": "unlimited growth, off the film's composition, with solid C favoured", "625 to 650 °C": "unlimited growth, off the film's composition, with solid C favoured; the precursor by itself deposits more if its residues can form Ni3C (which is unstable to its elements at 300 °C, and so stands for an impure film)"}, "°C": [100, 150, 200, 250, 300, 350, 400], "Ni in a cycle": [0.051, 1.7, 1.6, 0.057, 0.098, 0, 17], "Si in a cycle": [0, 0, 0, 0, 0, 0.012, 0.091], "Ni from the precursor alone, with no sink for its carbon": [0, 0.02, 0.017, 0.025, 0.025, 0.021, 0], "the same if its residues can form solids": [0, 0.021, 0.025, 0.028, 0.11, 0.0062, 0], "Ni from the precursor alone, if its residues can form solids, and its carbon graphite, with no barrier": [0, 0.013, 0.27, 3.5, 7.1, 0, 390], "still_changing_in_the_last_cycle": "100, 200 to 325 and 375 °C", "earlier_cycles_that_did_grow_where_the_last_doesn't,_if_ten_or_more": {"100 °C": 26, "250 °C": 16, "275 °C": 96, "300 °C": 65, "325 °C": 22, "375 °C": 32}, "C left in broken ligands by its first dose": [16, 22, 21, 22, 14, 26, 23], "at_100_°C_where_the_cycles_give_no_growth": {"left_on_each_nm2": {"H*": 7.0, "Ni*": 6.8, "NiCl*": 4.9, "Ni(CH2CHCH2)*": 3.3}, "most_limiting_step": "Ni(CH2CHCH2)* + H* → Ni* + CH3CHCH2*, in the dose and purge of Ni(CH2CHCH2)Cp. Its barrier on the bare face is 1.10 eV. Made ten times faster both ways, it raises the growth a few cycles later from 0.11 to 0.79, the most of 7 tried that pile up no residue. Over the last 20 of 200 more cycles the mean growth is 0.79 with that haste, and 0.11 without. It makes a bare adatom, which real growth may not need."}}, "optB88-vdW": {"outcomes": {"50 °C": "no growth of NiSi", "75 °C": "no growth of NiSi, with solid C favoured", "100 to 150 °C": "self-limited growth, off the film's composition, with solid C favoured", "175 °C": "no growth of NiSi, with solid C favoured", "200 to 300 °C": "self-limited growth, off the film's composition, with solid C favoured", "325 °C": "growth, off the film's composition, with solid C favoured; the deposit rises steeply with a longer dose of Ni(CH2CHCH2)Cp, to several layers", "350 °C": "self-limited growth, off the film's composition, with solid C favoured", "375 to 475 °C": "unlimited growth, off the film's composition, with solid C favoured", "500 °C": "self-limited growth, off the film's composition", "525 °C": "unlimited growth, off the film's composition, with solid C favoured", "550 to 650 °C": "unlimited growth, off the film's composition, with solid C favoured; the precursor by itself deposits more if its residues can form Ni3C (which is unstable to its elements at 300 °C, and so stands for an impure film)"}, "°C": [100, 150, 200, 250, 300, 350, 400], "Ni in a cycle": [0.47, 0.93, 0.38, 0.78, 2.1, 26, 96], "Si in a cycle": [0, 0, 0, 0, 0.0097, 0.073, 0.4], "Ni from the precursor alone, with no sink for its carbon": [0.012, 0, 0.021, 0.016, 0.044, 0.026, 0], "the same if its residues can form solids": [0.012, 0.02, 0.083, 0.033, 0.046, 0, 0], "Ni from the precursor alone, if its residues can form solids, and its carbon graphite, with no barrier": [0.012, 0.025, 0.21, 2.3, 15, 0, 470], "atoms a nm² in a cycle with longer doses of Ni(CH2CHCH2)Cp": {"225 °C, where a longer dose's amounts are still changing": {"times as long": [1, 10, 100], "Ni": [0.85, 0.51, 0.39]}, "250 °C, where a longer dose's amounts are still changing": {"times as long": [1, 10, 100], "Ni": [0.78, 0.42, 0.9]}, "275 °C": {"times as long": [1, 10, 100], "Ni": [1.1, 1.3, 3.7]}, "300 °C": {"times as long": [1, 10, 100], "Ni": [2.1, 5.2, 16], "Si": [0.0097, 0.0099, 0.012]}, "325 °C": {"times as long": [1, 10, 100], "Ni": [6.8, 24, 68], "Si": [0.027, 0.029, 0.038]}}, "still_changing_in_the_last_cycle": "50 and 200 to 275 °C", "earlier_cycles_that_did_grow_where_the_last_doesn't,_if_ten_or_more": {"75 °C": 23}, "C left in broken ligands by its first dose": [20, 23, 22, 7.2, 15, 16, 16], "at_75_°C_where_the_cycles_give_no_growth": {"left_on_each_nm2": {"Ni*": 7.0, "H*": 7.0, "NiCl*": 4.9, "Ni(CH2CHCH2)*": 3.2}, "most_limiting_step": "Ni(CH2CHCH2)* + H* → Ni* + CH3CHCH2*, in the dose and purge of Ni(CH2CHCH2)Cp. Its barrier on the bare face is 1.03 eV. Made ten times faster both ways, it raises the growth a few cycles later from 0.13 to 0.64, the most of 7 tried that pile up no residue. Over the last 20 of 200 more cycles the mean growth is 0.64 with that haste, and 0.13 without. It makes a bare adatom, which real growth may not need."}}, "RPBE": {"outcomes": {"50 to 75 °C": "no growth of NiSi, with solid C favoured", "100 to 225 °C": "self-limited growth, off the film's composition, with solid C favoured", "250 °C": "self-limited growth, off the film's composition", "275 °C": "self-limited growth, off the film's composition, with solid C favoured", "300 to 325 °C": "self-limited growth, off the film's composition", "350 to 375 °C": "unlimited growth, off the film's composition, with solid C favoured; the precursor by itself deposits more if its residues can form Ni3C (which is unstable to its elements at 300 °C, and so stands for an impure film)", "400 °C": "unlimited growth, off the film's composition, with solid C favoured", "425 to 650 °C": "unlimited growth, off the film's composition, with solid C favoured; the precursor by itself deposits more if its residues can form Ni3C (which is unstable to its elements at 300 °C, and so stands for an impure film)"}, "°C": [100, 150, 200, 250, 300, 350, 400], "Ni in a cycle": [0.16, 1.9, 2.4, 3.3, 3.4, 4.0, 4.2], "Si in a cycle": [0, 0, 0, 0, 0, 0, 0], "Ni from the precursor alone, with no sink for its carbon": [0, 0.015, 0.013, 0.082, 0.29, 1.2, 2.9], "the same if its residues can form solids": [0, 0.015, -0.031, 0.12, 0.41, 1.7, 3.4], "Ni from the precursor alone, if its residues can form solids, and its carbon graphite, with no barrier": [0, 0.016, 0, 1.9, 11, 52, 160], "atoms a nm² in a cycle with longer doses of Ni(CH2CHCH2)Cp": {"300 °C": {"times as long": [1, 10, 100], "Ni": [3.4, 6.8, 29]}, "325 °C": {"times as long": [1, 10, 100], "Ni": [3.6, 9.6, 58]}}, "still_changing_in_the_last_cycle": "75 to 125 °C", "C left in broken ligands by its first dose": [16, 9.8, 5.8, 5.9, 5.3, 4.7, 2.5], "at_75_°C_where_the_cycles_give_no_growth": {"left_on_each_nm2": {"CH2*": 7.2, "Ni*": 4.4, "H*": 0.87, "Ni(CH2CHCH2)*": 0.42}, "most_limiting_step": "H2* → 2 H*, in the dose and purge of H2. Its barrier on the bare face is 0.39 eV. Made ten times faster both ways, it raises the growth a few cycles later from 0.058 to 0.3, the most of 14 tried that pile up no residue. Over the last 20 of 200 more cycles the mean growth is 0.37 with that haste, and 0.12 without."}}, "rev-vdW-DF2, if every adsorbate crowds every other": {"50 to 200 °C": "no growth of NiSi, with solid C favoured", "225 to 275 °C": "self-limited growth, off the film's composition, with solid C favoured", "300 to 375 °C": "unlimited growth, off the film's composition, with solid C favoured", "400 to 425 °C": "growth, off the film's composition, with solid C favoured; the deposit rises steeply with a longer dose of Ni(CH2CHCH2)Cp, to several layers; the precursor by itself deposits more if its residues can form Ni3C (which is unstable to its elements at 300 °C, and so stands for an impure film)", "450 to 650 °C": "unlimited growth, off the film's composition, with solid C favoured; the precursor by itself deposits more if its residues can form Ni3C (which is unstable to its elements at 300 °C, and so stands for an impure film)"}, "rev-vdW-DF2, if a metal atom can join or leave the film with one halogen, as at a kink": {"50 °C": "no growth of NiSi", "75 to 175 °C": "self-limited growth, off the film's composition, with solid C favoured", "200 to 225 °C": "no growth of NiSi, with solid C favoured", "250 to 300 °C": "self-limited growth, off the film's composition, with solid C favoured", "325 °C": "no growth of NiSi, with solid C favoured", "350 °C": "self-limited growth, off the film's composition, with solid C favoured", "375 to 650 °C": "unlimited growth, off the film's composition, with solid C favoured"}}, "one_simulated_cycle": {"about": "Cycle 100 of rev-vdW-DF2's simulation at 175 °C, on each nm². Only the largest amounts are given.", "doses": [{"dose": "Ni(CH2CHCH2)Cp", "gases_given_off_less_taken_up": {"Ni(CH2CHCH2)Cp(g)": -0.23, "CpH(g)": 0.22, "CH3CHCH2(g)": 0.17, "H2(g)": 0.012}, "left_after_its_purge": {"Ni*": 7.0, "NiCl*": 4.9, "CHCHCHC*": 2.1, "CHCHC*": 1.6, "CH2*": 0.89}, "change_in_solids": {"Ni(s)": 0.13, "Ni3Si(s)": 0.038}}, {"dose": "SiCl4", "gases_given_off_less_taken_up": {"CH3CHCH2(g)": 0.032, "H2(g)": 0.0053}, "left_after_its_purge": {"Ni*": 7.0, "NiCl*": 4.9, "CHCHCHC*": 2.1, "CHCHC*": 1.6, "CH2*": 0.83}, "change_in_solids": {"Ni3Si(s)": 0.075}}, {"dose": "H2", "gases_given_off_less_taken_up": {"H2(g)": -0.21, "CH3CHCH2(g)": 0.024, "C2H4(g)": 0.0075}, "left_after_its_purge": {"Ni*": 7.0, "NiCl*": 4.9, "CHCHCHC*": 2.1, "CHCHC*": 1.4, "CH2*": 0.83, "H*": 0.22}, "change_in_solids": {"Ni3Si(s)": 0.073}}], "atoms_still_piling_up_in_each_cycle": {"Ni": 0.023}}, "simulated_window_up_to_400_°C": {"rev-vdW-DF2": "none", "r²SCAN+rVV10": "none", "optB88-vdW": "none", "RPBE": "none", "agreement": "No functional has one.", "rev-vdW-DF2, if every adsorbate crowds every other": "none", "rev-vdW-DF2, if a metal atom can join or leave the film with one halogen, as at a kink": "none", "self-limited growth, without the window's other conditions": {"rev-vdW-DF2": "75 to 175, 250 to 300 and 350 °C", "r²SCAN+rVV10": "125 to 225 and 400 °C", "optB88-vdW": "100 to 150, 200 to 300 and 350 °C", "RPBE": "100 to 325 °C"}}}